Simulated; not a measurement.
{"formula": "UTe4Br5", "space_group": "P-1", "property": "orbital make-up of the electronic states", "method": {"name": "r²SCAN+rVV10, with Löwdin's projections of the states", "program": "our DFT code", "known_error": "In our tests on 61 crystals, our DFT code and VASP agreed within 0.05 eV on a centre and 1 point on a share nine times in ten, but another choice of orbitals often changes a share by 10 to 60% of itself, and typically moves a centre by 0.1 eV, or by 0.3 for an early metal's d and 0.7 for a metal's p."}, "notes": ["Our DFT code projects the states on free atoms' orbitals, made orthogonal by Löwdin's method, and our own script averages over energy, so counts and shares are approximate.", "A shell's centre is the mean energy of the middle 80% of its filled states, over all its element's atoms, and its marks are the means around their 10% and 90% points. Its count includes its share of the bonds, so a formally empty shell has one too.", "Energies are from the valence-band top, and states are counted down to −12 eV, or −17 for U 6d, Te 5s, Te 5p and Br 4p. A shell may have gaps between its marks, so its centre is a mean and needn't be a level. Weight in a distant band can pull a mark far out, and the centre too.", "In reality the 5f states of U are much changed by spin–orbit coupling and by correlation, which are left out, so their figures are only a rough guide.", "The shares of the highest filled and the lowest empty state are means over any states that are degenerate with them. Those within 0.3 eV can differ, since a flatter band nearby can outweigh that state.", "The rest of the states lies in shells that aren't named, such as most elements' outer s, or in no orbital, as between the atoms. Most metals' empty p shells aren't projected on, so their neighbours' counts and shares take in part of that weight.", "The d shell of U is wide enough to take in part of the neighbours' states, so its weight in the filled states can be too high.", "These states are calculated without spin–orbit coupling, which would split Br 4p and Te 5p.", "The remaining notes are on the crystal's structure and ground state.", "A partly filled 5f shell has several states in r²SCAN, and a calculation can end in one that is up to 0.1 eV per atom above the lowest, with another gap and another ranking of the magnetic orders.", "The ground state's moments on uranium are the spins alone, without the orbital moments that spin–orbit coupling brings. The real moments on uranium, and their order, may be quite different, or they may vanish.", "r²SCAN puts the filled 5f levels of uranium too high and the empty ones too low, so the real gap may be much wider than r²SCAN's, as it was by 1.5 to 2 eV in our tests of three dioxides.", "With spin–orbit coupling a gap in r²SCAN+rVV10 is usually too narrow, so it needn't be nearer the real one than the gap without.", "r²SCAN+rVV10 can choose the wrong magnetic order, or give one to a crystal that really has none."], "caution": "The crystal's structure or ground state is in some doubt; see the notes after the results.", "values": {"filled_shells": {"U 6d": {"electrons_per_atom": 2.2, "centre_eV": null, "lower_mark_eV": null, "upper_mark_eV": -2.1}, "U 5f": {"electrons_per_atom": 2.8, "centre_eV": -0.73, "lower_mark_eV": -2.5, "upper_mark_eV": -0.1}, "Te 5s": {"electrons_per_atom": 1.9, "centre_eV": -10.92, "lower_mark_eV": -13.3, "upper_mark_eV": -6.3}, "Te 5p": {"electrons_per_atom": 3.9, "centre_eV": -2.6, "lower_mark_eV": null, "upper_mark_eV": -0.5}, "Br 4p": {"electrons_per_atom": 5.3, "centre_eV": -2.54, "lower_mark_eV": -4.0, "upper_mark_eV": -1.5}}, "shares_within_0.3_eV_of_the_valence_band_top_percent": {"U 5f": 59, "Te 5p": 31, "Br 4p": 8, "U 6d": 1, "the rest": 1}, "shares_within_0.3_eV_of_the_conduction_band_bottom_percent": {"U 5f": 84, "Br 4p": 11, "Te 5p": 4, "U 6d": 1, "the rest": 1}, "shares_of_the_highest_filled_state_percent": {"Te 5p": 57, "U 5f": 30, "Br 4p": 11, "the rest": 1}, "shares_of_the_lowest_empty_state_percent": {"U 5f": 82, "Br 4p": 13, "Te 5p": 2, "the rest": 2}}, "structure": {"cell": {"a": 9.045, "b": 12.022, "c": 13.679, "alpha": 81.3, "beta": 75.89, "gamma": 78.96}, "sites": [["U", "2i", 0.0787, 0.283, 0.2608], ["U", "2i", 0.3748, 0.8057, 0.8042], ["Te", "2i", 0.0037, 0.7907, 0.1358], ["Te", "2i", 0.0023, 0.8511, 0.3132], ["Te", "2i", 0.2308, 0.3549, 0.7993], ["Te", "2i", 0.2283, 0.6746, 0.3857], ["Te", "2i", 0.3421, 0.3222, 0.5903], ["Te", "2i", 0.3815, 0.6057, 0.1967], ["Te", "2i", 0.4099, 0.8349, 0.3922], ["Te", "2i", 0.4626, 0.217, 0.8801], ["Br", "2i", -0.0052, 0.4875, 0.3602], ["Br", "2i", 0.0333, 0.8588, 0.8503], ["Br", "2i", 0.0394, 0.1332, 0.4322], ["Br", "2i", 0.1275, 0.4205, 0.0852], ["Br", "2i", 0.2633, 0.6693, 0.6846], ["Br", "2i", 0.291, 0.937, 0.9702], ["Br", "2i", 0.3408, 0.1144, 0.182], ["Br", "2i", 0.3595, 0.9739, 0.6453], ["Br", "2i", 0.3563, 0.3222, 0.3249], ["Br", "2i", 0.3764, 0.617, 0.9381]], "relaxed_in": "r²SCAN+rVV10", "starting_structure": "a measured one from the Crystallography Open Database"}, "ground_state": {"method": "r²SCAN+rVV10", "program": "our DFT code", "energy_above_hull_meV_per_atom": 0, "magnetic_order": "antiferromagnetic", "kind_of_order_is_decided_in_this_method": false}, "notes_on_the_results": {"notes": ["Part of U 6d lies far down, among the s bands, which pull its lower mark down to −14.8 eV, and can pull its centre too, which comes out at −4.90 eV, so neither is given as a value.", "Part of Te 5p lies far down, among the s bands, which pull its lower mark down to −6.2 eV, so that isn't given as a value.", "The remaining notes are on the crystal's structure and ground state.", "The magnetic order is undecided, since the lowest states are too close to rank with confidence.", "The gap depends on the order: in r²SCAN+rVV10 and on the same k-points, another state, with a net moment of 2.0 μB per formula unit, has a gap that is 0.05 eV narrower.", "The ground state's band edges weren't searched for again with spin–orbit coupling, so its gap with that may be too wide."]}, "run_times": {"this_property": ["Our DFT code, r²SCAN+rVV10 single point with density of states (40 atoms, 36 k-points, 175-point k-mesh for the density of states, spin-polarised): 82 min on 32 vCPUs (Intel Xeon)."]}}